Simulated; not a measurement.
{"formula": "La2PdPt", "space_group": "R-3m", "property": "optical response and colour of a metal", "method": {"name": "r²SCAN", "program": "dft", "known_error": "In our tests on 21 metals, its reflectance near 633 nm missed the measured one by 4 percentage points in the median, but by 19 to 28 in copper, TiN and AuAl₂, and in an earlier test by 38 in VN."}, "notes": ["The spectrum is that of independent particles, without local fields or spin–orbit coupling. The free electrons' damping isn't calculated, but taken as 0.1 eV. The transitions between bands are smeared by 0.1 eV, and their lifetimes, which would smooth peaks and dips, are left out.", "A reflectance is a flat surface's at normal incidence, and the colour is that of its mirror reflection in daylight. They and ε are means over polarisations. The film is free-standing and has that mean ε, and the sunlight is AM1.5G. The sphere is far smaller than the wavelength, and a value for a range is a mean over photon energy. The dip is the lowest clear local minimum from 390 to 750 nm, and its place is only rough.", "r²SCAN misplaces the f levels of La, so the transitions from or to them are unreliable.", "The lowest plasmon is taken as the first energy at which ε₁ rises through zero with an ε₂ under 2, or under 5 if that zero is sharp. The strongest peak of energy loss can lie far higher. Over 8 eV ε₁ often grazes zero, so the plasmon can be many eV wide, and another zero could have counted. Its energy hasn't been tested against measurement."], "caution": "The crystal's structure or ground state is in some doubt; see the notes after the results.", "values": {"unscreened_plasma_energy_of_free_electrons_eV": 4.62, "least_unscreened_plasma_energy_over_polarisations_eV": 4.52, "polarisation_of_plasmon_and_onset": "none, as they are those of the mean ε", "lowest_plasmon_eV": 11.02, "interband_onset_eV": null, "reflectance_percent": {"450 nm": 37, "550 nm": 52, "633 nm": 77, "650 nm": 76}, "permittivity_at_633_nm": {"ε1": -19, "ε2": 14}, "dip_in_reflectance": {"wavelength_nm": 460, "reflectance_percent": 36}, "interband_ε2": {"0.5 eV": 7.6, "0.75 eV": 2.1, "1 eV": 12, "1.25 eV": 25, "1.5 eV": 36, "2 eV": 11, "3 eV": 12, "5 eV": 6.3}, "plasmonic_quality_−ε1/ε2_at_633_nm": 1.3, "colour_CIELAB": {"L*": 80, "a*": 17, "b*": 20, "C*": 27}, "sunlight_absorbed_by_an_opaque_piece_percent": 42, "daylight_through_a_10_nm_film_percent": 45, "width_of_hyperbolic_range_eV": 0.0, "absorption_of_a_small_sphere_in_water_um2_per_um3": {"400 to 700 nm": 21, "700 to 1350 nm": 3.8}, "mean_interband_ε2_from_800_to_2500_nm": 16}, "structure": {"cell": {"a": 4.256, "c": 20.828}, "sites": [["La", "6c", 0, 0, 0.2482], ["Pd", "3a", 0, 0, 0], ["Pt", "3b", 0, 0, 0.5]], "relaxed_in": "r²SCAN", "starting_structure": "a calculated one from the Alexandria database"}, "ground_state": {"method": "r²SCAN", "program": "dft", "energy_above_hull_meV_per_atom": 51, "magnetic_order": "none"}, "notes_on_the_results": {"notes": ["The free electrons' plasma energy is 4.62 eV (4.7 across c and 4.5 along c). The mean ε₁ first rises through zero at 0.88 eV, but with an ε₂ of 7.1 that is too damped to count as a plasmon. The lowest zero that is sharp, or has little loss, is the plasmon at 11.02 eV.", "Up to 8 eV, the mean ε₂ of the transitions between bands has local peaks of 42 at 1.6 eV, 12 at 3.0 eV, 14 at 4.1 eV and 4.6 at 7.2 eV. It is already over 1 at 0.3 eV, the lowest energy that is looked at, so no onset is given. A clear window, in which it stays under 1 just above the plasmon, is looked for only where the plasmon lies under 5 eV.", "Between 0.5 and 5 eV, a small sphere of it in water absorbs with its most prominent peak at 2.25 eV, where its cross-section for each volume is 41 μm² per μm³ and ε is −3.4 + 5.8i for the polarisation that absorbs most. By 5 eV that cross-section has risen further, to 82. The sphere's plasmon needs ε₁ near −3.5 and a small ε₂.", "From 3.42 eV to 3.49 eV, ε₁ is negative for one polarisation and positive for another. But to count as hyperbolic it has to be larger in size than ε₂ in both, and no such range is 0.05 eV wide. Within that stretch it comes nearest at 3.44 eV, where ε is −0.32 + 9.7i across c and 0.26 + 8.4i along c.", "The remaining notes are on the crystal's structure and ground state.", "The crystal lies 51 meV per atom above another structure of this formula, one from Alexandria in space group P2_1/m."]}, "run_times": {"this_property": ["r²SCAN single point with independent-particle optics (4 atoms, 500 k-points, 95 bands, k·p interpolation between the k-points): 71 s on 4 vCPUs (Intel Xeon)."]}}